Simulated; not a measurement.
{"formula": "AgPdGaO4", "space_group": "Imma", "property": "surface energy and band edges", "of": {"face": "(1 1 0)", "terminations": ["2 O, with PdGa at 0.18 Å beneath it as cut", "Ag, with 2 O at 0.91 Å beneath it as cut"]}, "method": {"name": "r²SCAN on a slab", "program": "dft"}, "notes": ["The cut breaks 5.2 Ag–O (2.18 to 2.22 Å), 5.2 Ga–O (1.99 Å) and 5.2 Pd–O (2.04 Å) bonds per nm², for the two new faces together.", "The slab's two sides differ, so its energy and stress are their means, and any pair of numbers is in the order of the terminations.", "The slab is bare and stoichiometric. A learned potential (PET-OMat) chose its cut.", "The remaining notes are on the crystal's structure and ground state.", "r²SCAN puts Cu's and Ag's filled d levels too high, so such a compound's gap is typically 0.8 to 1.5 eV too narrow, and can close."], "caution": "Some of these results are doubtful; see the notes after them.", "values": {"mean_surface_energy_J_per_m2": null, "ionisation_energy_eV": null, "electron_affinity_eV": null}, "structure": {"cell": {"a": 6.026, "b": 6.33, "c": 8.724}, "sites": [["Ag", "4e", 0, 0.25, 0.6406], ["Pd", "4a", 0, 0, 0], ["Ga", "4c", 0.25, 0.25, 0.25], ["O", "8h", 0, 0.0462, 0.2313], ["O", "8i", 0.2132, 0.25, 0.0183]], "relaxed_in": "r²SCAN", "starting_structure": "a calculated one from the Alexandria database", "slab": {"atoms": 70, "thickness_A": 21.8, "surface_cell": {"a": 6.17, "b": 6.17, "gamma": 89.9}}}, "ground_state": {"method": "r²SCAN", "program": "dft", "energy_above_hull_meV_per_atom": 46, "magnetic_order": "none"}, "notes_on_the_results": {"notes": ["As cut, the slab has an electric field inside, from a polar cut or from charge that passes between its sides, and it wasn't relaxed. Another termination of this face needn't have one. Such a field tilts a slab's levels, and makes its energy depend on its thickness. So its figures are unreliable, and none is given as a value."], "on_the_method": {"known_error": "None applies, since it gives no value."}}, "run_times": {"this_property": ["The learned potential PET-OMat, first guess at the structure, which DFT may not use (14 atoms): 11 s on 4 vCPUs (Intel Xeon).", "The learned potential PET-OMat, screening and relaxations of candidate slabs, 3 runs (at most 128 atoms): from 2.4 min (1 face) to 11 min (12 faces) on 16 vCPUs, summing to 17 min.", "r²SCAN single point, 24 runs: from 14 s (28 atoms, 128 k-points) to 7.6 min (140 atoms, 49 k-points, cell with vacuum) on 16 vCPUs, summing to 46 min.", "r²SCAN single point, 3 runs (14 atoms): from 15 s (175 k-points) to 49 s (200 k-points) on 4 vCPUs, summing to 83 s.", "r²SCAN relaxation in a fixed cell, 8 runs (cell with vacuum): from 71 s (84 atoms, 9 k-points, 6 steps) to 7.6 min (140 atoms, 25 k-points, 5 steps) on 16 vCPUs (AMD EPYC), summing to 22 min.", "HSE06 single point with band energies (14 atoms, 108 k-points, bands at 6 k-points): 28 s on 16 vCPUs (AMD EPYC).", "r²SCAN single point with band energies, 2 runs (14 atoms, bands at 1 k-point): 17 s (108 k-points) and 18 s (5×5×5 k-mesh) on 4 vCPUs (Intel Xeon).", "r²SCAN single point with band energies, 2 runs (140 atoms, cell with vacuum): 5.8 min (16 k-points, bands at 16 k-points) and 5.8 min (54 k-points, bands at 14 k-points) on 16 vCPUs (AMD EPYC).", "HSE06 single point, 3 runs (84 atoms, cell with vacuum): from 2.6 min (4 k-points) to 11 min (8 k-points) on 16 vCPUs (AMD EPYC), summing to 24 min.", "Together these used 32 vCPU-hours.", "These runs were for 6 cuts of its faces together."]}}